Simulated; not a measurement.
{"formula": "Mg2HgCdSe4", "space_group": "I-42m", "property": "refractive index and optical absorption", "method": {"name": "r²SCAN+rVV10 by independent particles, moved to HSE06's gap, without excitons, local fields, phonons or spin–orbit coupling", "program": "dft", "known_error": "In our tests on 54 crystals with direct gaps over 1.2 eV, it missed the refractive index measured below the gap by 3% on average, while Abbe numbers were about a quarter too high, and absorption near the edge was often only half the measured."}, "notes": ["If p, d or f levels of Hg form a band edge, spin–orbit coupling mixes them, which can shrink the spread between polarisations.", "The onsets share the error of HSE06's gap. In our tests on 150 semiconductors to which it gave 1 to 4 eV, HSE06 missed the measured gap by 0.3 eV on average, and was up to about 1 eV too narrow in ionic ones.", "The remaining notes are on the crystal's structure and ground state.", "The gap in r²SCAN+rVV10 is typically 20 to 30% too narrow, by our tests.", "With spin–orbit coupling a gap in r²SCAN+rVV10 is usually too narrow, so it needn't be nearer the real one than the gap without."], "caution": "Some of these results are doubtful; see the notes after them.", "structure": {"cell": {"a": 6.044, "c": 11.96}, "sites": [["Mg", "4d", 0, 0.5, 0.25], ["Hg", "2a", 0, 0, 0], ["Cd", "2b", 0, 0, 0.5], ["Se", "8i", 0.2481, 0.2481, 0.3685]], "relaxed_in": "r²SCAN+rVV10", "starting_structure": "a calculated one from the Alexandria database"}, "values": {"refractive_index_at_long_wavelengths": 2.39, "electronic_permittivity": 5.73, "refractive_index_at_589_nm": 2.71, "refractive_index_at_589_nm_by_polarisation": {"across c": 2.72, "along c": 2.68}, "birefringence_at_long_wavelengths": 0.006, "birefringence_at_589_nm": 0.035, "abbe_number": null, "onset_of_direct_absorption_at_1_per_μm_eV": 2.01, "onset_above_band_gap_eV": 0.03, "onset_of_direct_absorption_at_10_per_μm_eV": 3.16, "direct_absorption_at_589_nm_per_μm": 1.9, "efficiency_of_an_ideal_solar_cell_0.5_μm_thick_by_direct_absorption_percent": 21.6}, "ground_state": {"method": "r²SCAN+rVV10", "program": "dft", "energy_above_hull_meV_per_atom": 26, "magnetic_order": "none"}, "notes_on_the_results": {"notes": ["Every transition is moved up by 0.48 eV, which makes the least direct gap 1.98 eV, as in HSE06. That is also its band gap.", "The transition across r²SCAN+rVV10's least direct gap, at Γ, is allowed: its Kane energy 2|p|²/m is 6.4 eV, as a mean over polarisations (9.6 across c and 0.00 along c). That is summed over the 2 transitions within about 0.03 eV of the lowest.", "Some polarisation reaches 1 per μm at 2.00 eV, and at 2.15 eV all of them do, a spread of 0.15 eV. By axis, it is first reached at 2.00 eV across c and 2.15 eV along c.", "Up to 9 eV, the mean ε₂, smoothed, has peaks of 7.3 at 3.8 eV, 8.9 at 6.4 eV and 8.5 at 8.1 eV.", "Light of 589 nm lies above the direct gap, so the index there is the real part of a complex one, which we haven't tested and which can change fast with the wavelength. The mean index rises by 0.1073 from 656 to 486 nm, for an Abbe number of 15.9, which doesn't count, since the crystal absorbs at or near those wavelengths.", "Sunlight (AM1.5G) offers 15.0 mA/cm² above the band gap of 1.98 eV, of which a film 500 nm thick on a mirror, with no reflection at its front, absorbs 14.0. With only the radiative loss of a perfect absorber with that gap, a film's efficiency would be 21.6%.", "Spin–orbit coupling, which is left out, narrows the least direct gap by 0.13 eV, and may move the onsets by as much."]}, "run_times": {"this_property": ["HSE06 single point with band energies (8 atoms, 75 k-points, bands at 1 k-point): 40 s on 16 vCPUs (AMD EPYC).", "r²SCAN+rVV10 single point with independent-particle optics, 2 runs (8 atoms, 75 k-points): 26 s (1 k-point for the optics, 13 empty bands) and 2.0 min (40 empty bands) on 4 vCPUs (Intel Xeon).", "Together these used 21 vCPU-minutes."]}}